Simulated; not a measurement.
{"material": "amorphous Sb₅S₄₈Te₄₇", "nominal_atomic_percent": {"S": 48.0, "Sb": 5.0, "Te": 47.0}, "how_its_cells_were_made": "A learned potential (a NEP) cooled 6 melts of about 99 atoms (starting temperature 1200 K) at 0.7 K/ps, under 0.3 GPa, and another, PET-MAD, annealed them. VASP, in r²SCAN+rVV10 without spin, then relaxed each glass's atoms and volume at 0 K. The melts were cooled under a load, which was chosen to bring six trial glasses near their measured densities. So fast a quench leaves more disorder than a real glass has, and the composition may really crystallise or unmix.", "cell": "Number 1 of 6. One cell's values scatter about the glass's.", "atoms_in_the_cell": {"S": 47, "Sb": 4, "Te": 46}, "structure": {"method": "A learned potential's quench, last relaxed in r²SCAN+rVV10 by our DFT code.", "cubic_cell_side_angstrom": 14.318, "positions_angstrom": {"S": [[7.22, 11.46, 11.98], [13.53, 11.86, 9.21], [12.87, 8.49, 13.0], [5.74, 13.88, 3.8], [6.23, 10.46, 1.45], [2.28, 12.13, 10.61], [6.24, 6.37, 5.9], [2.18, 2.66, 7.22], [11.31, 4.34, 12.87], [0.22, 0.01, 12.12], [8.33, 10.54, 6.51], [5.58, 12.24, 0.82], [5.24, 2.79, 3.14], [0.07, 0.6, 5.35], [11.25, 12.16, 6.57], [9.37, 6.22, 7.55], [2.51, 0.32, 3.05], [1.8, 0.34, 13.34], [3.13, 5.18, 12.49], [2.97, 7.46, 1.23], [1.2, 8.85, 3.99], [4.48, 12.34, 4.12], [13.2, 12.06, 0.44], [8.09, 9.65, 4.73], [9.57, 1.59, 0.59], [2.23, 10.26, 5.03], [3.81, 7.05, 10.06], [6.63, 3.19, 0.11], [5.18, 10.26, 6.91], [8.83, 12.68, 2.33], [9.46, 7.84, 8.75], [0.85, 8.73, 10.38], [10.92, 11.07, 11.74], [6.67, 4.83, 9.4], [5.39, 1.19, 8.78], [1.98, 3.91, 13.58], [5.2, 14.17, 11.82], [8.25, 5.88, 0.75], [6.93, 9.66, 7.77], [5.47, 10.53, 11.49], [1.92, 10.19, 13.69], [2.76, 3.56, 1.12], [6.85, 6.38, 3.92], [0.67, 7.39, 5.33], [9.37, 13.84, 3.91], [3.38, 5.26, 4.4], [7.59, 1.73, 6.08]], "Sb": [[5.0, 5.22, 2.55], [0.46, 10.85, 11.7], [7.44, 13.62, 5.67], [3.78, 12.13, 12.57]], "Te": [[0.83, 5.87, 8.47], [11.87, 5.67, 2.43], [13.36, 13.19, 4.02], [11.31, 7.83, 10.62], [9.84, 4.37, 11.09], [2.68, 7.72, 13.28], [13.59, 2.16, 0.89], [11.61, 10.67, 8.48], [6.21, 7.1, 9.92], [3.19, 4.48, 8.55], [9.85, 9.57, 1.36], [6.58, 3.82, 11.91], [8.28, 12.57, 9.76], [10.32, 1.89, 9.72], [2.83, 13.46, 6.85], [4.02, 7.25, 5.64], [13.22, 8.75, 6.75], [9.15, 4.44, 4.48], [5.28, 13.11, 8.17], [13.87, 10.06, 1.46], [11.72, 4.42, 8.72], [10.69, 12.86, 13.21], [8.85, 0.2, 11.64], [1.03, 13.06, 2.03], [9.95, 14.01, 7.49], [4.75, 1.92, 0.88], [11.75, 9.74, 3.3], [5.26, 2.23, 6.61], [5.62, 10.14, 3.93], [9.19, 9.19, 11.87], [10.31, 6.99, 0.28], [14.03, 3.94, 10.18], [11.32, 0.87, 1.99], [10.51, 6.68, 5.3], [0.23, 6.47, 1.79], [2.63, 9.09, 8.81], [14.13, 6.54, 13.32], [1.61, 0.8, 8.69], [0.94, 2.25, 3.79], [13.28, 4.29, 4.92], [11.24, 2.52, 5.01], [3.62, 1.64, 12.16], [0.78, 10.96, 7.12], [12.84, 1.86, 12.54], [7.05, 6.53, 12.77], [7.54, 14.02, 0.77]]}}, "density": {"method": "The volume that VASP's r²SCAN+rVV10 gave after the learned potential's quench.", "known_error": "It was about 4% under the measured density in 32 chalcogenide glasses and films.", "g_per_cm3": 4.45}, "thermal_conductivity": {"method": "Calculated by the harmonic theory of Allen and Feldman, in r²SCAN+rVV10 without spin, by our plane-wave PAW DFT code. That relaxed the cell's atoms again at its volume, to 0.003 eV/Å, and found its force constants by perturbation theory, at 300 eV and Γ. They were interpolated to 4×4×4 wavevectors. The long-ranged forces of the Born charges are left out in this cell, where the filled and empty levels at that k-point, which may be a defect's, lie within 0.5 eV, and the levels there are smeared by 0.05 eV. A mode's diffusivity sums its couplings to the others by the heat flux, and we gave that sum's delta function a Gaussian's standard deviation of 0.38 meV, which is four spacings of the lower half of the modes. The modes have Bose–Einstein statistics, and the structure is frozen at every temperature. Anharmonicity, the long free paths of sound waves, any electrons' heat and a film's interfaces are left out.", "known_error": "It usually reads low, and it failed its check on changes. For about 35 chalcogenide glasses and films at room temperature, it gave a median of about 0.75 of the measured value, and 0.6 to 1.15 for eight in ten. Most bulk selenides read about 0.7, as did Ge₂Sb₂Te₅, the best-measured film, while one laboratory's films and two Te-rich glasses mostly read high. It followed the changes among bulk Ge–Ga–Se glasses, but among like tellurides it did worse than assuming none. Other temperatures are unchecked, and many such glasses soften or crystallise below 600 K.", "at_300_k_w_per_m_k": 0.145, "along_x_y_and_z_at_300_k_w_per_m_k": [0.15, 0.15, 0.136], "by_temperature_w_per_m_k": {"100 K": 0.134, "150 K": 0.14, "200 K": 0.143, "250 K": 0.144, "300 K": 0.145, "400 K": 0.146, "500 K": 0.146, "600 K": 0.146}}, "run_times": ["r²SCAN+rVV10 relaxation, perturbation theory and Allen–Feldman sums in our DFT code (97 atoms): 1,189 s on 16 vCPUs (AMD EPYC)."]}